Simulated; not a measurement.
{"property": "hyperfine couplings of a paramagnetic defect, as ESR and ENDOR would see them", "host": "rutile GeO₂", "formula": "GeO2", "defect": "Hg on a site of Ge", "symbol": "Hg_Ge", "charge": 0, "spin_S": "1", "method": "Every coupling is calculated by DFT, and not measured, in the plane-wave PAW program VASP 6.6.1 (a patched build), with the tensors as in Szász, Hornos, Marsman and Gali (Phys. Rev. B 88, 075202). Each is under its method's name: the screened hybrid HSE06; DD-PBE0, an unscreened hybrid with a share of 1/ε∞ = 0.249 of exact exchange (with ε∞ from r²SCAN in our DFT code); the meta-GGA r²SCAN; or the GGA PBEsol. With less exact exchange a trapped carrier tends to spread further. The cell has 144 sites, on r²SCAN's lattice from our DFT code, with the Γ point alone, a cutoff of 400 eV and the PAW files Ge_d_GW, Hg and O. The starting structure and the spin came from an earlier search over sites, shapes and spins, in r²SCAN and HSE06 in our DFT code. HSE06 relaxed it at that spin, aiming at forces under 0.05 eV/Å. Each method was then made self-consistent at that one structure and spin, from HSE06's orbitals. The contact term includes VASP's perturbative term for the core's polarisation at O, which VASP finds with a GGA's potential in every method. It leaves out the frozen core's polarisation at Ge and Hg. No zero-field splitting is given, since this method can't give one for spins on heavier atoms or on separate anions. The calculation is scalar-relativistic, with no spin–orbit coupling, and so has no g shift and no orbital term. It has no vibrations either. Nuclear spins, moments and abundances are from EasySpin's table, after Stone (IAEA INDC(NDS)-0658 and 0650).", "lab_check": "For nuclei other than transition-metal guests' own, the method passed its check against 73 measured couplings of 45 centres: HSE06's median error in a coupling's size was 7%, with 65 within 30%. DD-PBE0's was 7%, r²SCAN's 10% and PBEsol's 19%. HSE06's median error in 16 measured quadrupole couplings' sizes was 8%, and 58 of 71 centres had the point group of their source's model. Signs weren't checked, and many of the measured values were read from abstracts or from others' tables. Another 8 measured centres have no finished calculation.", "known_error": "In tests in HSE06 on a few centres, the largest coupling of the atom with the most spin changed by up to 7% in a cell twice as large (5 centres, in SiC, AlN, Si₃N₄ and HfO₂), by up to 3% with a higher cutoff and finer grids (9 centres), and by under 1% when relaxed further (10). In the first two of those tests, weaker couplings changed by up to 11% and 6%. All of those were at the Γ point. For five more centres in smaller cells of InGaZnO₄, In₂O₃ and ZnO, three of them at a mean-value point, the higher cutoff and finer grids changed none by over 4%. In narrower gaps the spin reaches further, and the errors are larger: for Se⁺ in Si, in PBEsol, 512 sites on a mesh changed the nearest Si's coupling by about 20%, and a weaker one by over a factor of two. Each PAW file was tested on a few small radicals or free ions, against all-electron X2C in PySCF in the same functional, with the coupling's operator by our own code. Each isotope below has VASP's error in a for the worst test with s-like spin, and for the worst with pure p or d spin, whose a comes from polarisation alone, where there was such a test. Those errors are percentages of the all-electron HSE06 value, and a positive one lies on the side away from zero. With p or d spin, much of r²SCAN's and PBEsol's difference from HSE06 in a is this error in the core's treatment, so b and the atoms' spins compare the functionals more fairly. The field gradients weren't tested in that way. Quadrupole couplings of B, Zn, Ga, Ge and In may be somewhat off. Searching 47 defects again, with three times the random moves, found a state that was over 0.1 eV lower at 5 of their 154 stable charges (3%), all in oxides.", "definitions": "Couplings are for H = S·A·I, with the state's whole spin S, and include the sign of the isotope's magnetic moment. The isotropic part a is the contact term. The axial part b is half of the dipolar principal value of largest size, so an axial tensor has a + 2b along its axis and a − b across it. At g = 2, 28.0 MHz splits a line by 1 mT. Vzz is the electric field gradient's principal value of largest size, and η is |Vxx − Vyy|/|Vzz|. In the methods other than HSE06, b and Vzz are from the principal values whose axes lie nearest to HSE06's. An atom's spin is the net spin, in electrons, of all the space that is nearer to it than to any other atom, so a vacancy's is shared among its neighbours. The parts by angular momentum are those within its PAW sphere, which misses much of a diffuse orbital and can take in some of a neighbour's. Places are in Å from the defect's middle. They and the axes are in the Cartesian frame of the primitive cell below. A small v is a vacancy.", "notes": ["The a of Hg is rough here, as it leaves out the core's polarisation. VASP's term for that is 43% of it in HSE06, 44% of it in DD-PBE0, 57% of it in r²SCAN and 107% of it in PBEsol."], "structure_in_HSE06": {"in_words": "One Hg lies on a 6-fold site of Ge, with 6 O at 2.06 to 2.08 Å.", "atoms_as_element_x_y_z_spin": ["Hg 0.00 0.00 0.00 0.53", "O -1.46 -1.46 0.00 0.19", "O 1.46 1.46 0.00 0.19", "O 0.91 -0.91 1.64 0.23", "O -0.91 0.91 -1.64 0.23", "O -0.91 0.91 1.64 0.23", "O 0.91 -0.91 -1.64 0.23"]}, "spin_on_all_atoms_by_element": {"HSE06": {"Ge": -0.01, "Hg": 0.53, "O": 1.48}, "DD-PBE0": {"Ge": -0.01, "Hg": 0.53, "O": 1.47}, "r²SCAN": {"Ge": 0.0, "Hg": 0.52, "O": 1.49}, "PBEsol": {"Ge": 0.01, "Hg": 0.5, "O": 1.48}}, "isotopes": {"¹⁹⁹Hg": {"I": "1/2", "γ/2π_MHz/T": 7.712, "natural_abundance_percent": 16.87, "tests_on_radicals": {"with s-like spin": {"all_electron_a_in_HSE06_MHz": 6331, "VASP's_error_percent": {"HSE06": 7, "r²SCAN": 8, "PBEsol": 13}}, "VASP's_error_in_b_in_HSE06_percent": 9}}, "¹⁷O": {"I": "5/2", "γ/2π_MHz/T": -5.774, "Q_barn": -0.0256, "natural_abundance_percent": 0.038, "tests_on_radicals": {"with s-like spin": {"all_electron_a_in_HSE06_MHz": -275, "VASP's_error_percent": {"HSE06": 3, "r²SCAN": 15, "PBEsol": 6}}, "with pure p spin": {"all_electron_a_in_HSE06_MHz": -58.8, "VASP's_error_percent": {"HSE06": 5, "r²SCAN": 69, "PBEsol": 19}}, "VASP's_error_in_b_in_HSE06_percent": 2}}, "⁷³Ge": {"I": "9/2", "γ/2π_MHz/T": -1.49, "Q_barn": -0.19, "natural_abundance_percent": 7.73, "tests_on_radicals": {"with s-like spin": {"all_electron_a_in_HSE06_MHz": -209, "VASP's_error_percent": {"HSE06": -3, "r²SCAN": -4, "PBEsol": 0}}, "with pure p spin": {"all_electron_a_in_HSE06_MHz": -60.2, "VASP's_error_percent": {"HSE06": -12, "r²SCAN": -18, "PBEsol": 1}}, "VASP's_error_in_b_in_HSE06_percent": -1}}}, "about_the_shells": "No symmetry was imposed on the runs. The approximate point group has those of the crystal's operations that keep the nearby atoms within 0.07 Å (0.2 Å in a flexible network, if its bonds match), and the main spins and their couplings within 15%, in HSE06 or on a mesh if one was run. Spins and tensors are averaged over it, since the supercell and its k-point often have less symmetry than the defect. Where they split like nuclei by more than that, the group found is too low. A shell is the nuclei of one element that lie about as far from the defect's middle and whose principal values match within about 5% of the largest, by symmetry or by chance. Its values are their mean, and its place, neighbours and axis are those of one of them. Only the defect's own atoms, those with the most spin and the most strongly coupled are given, and none that lies nearly as close to the defect's image in the next cell. The values are for one frozen structure, whose spin can be gathered on fewer atoms than ESR finds. A real centre that hops or tunnels between like distortions shows their average, and one on another of the host's sites may differ.", "approximate_point_group": "D2h", "shells": [{"nucleus": "¹⁹⁹Hg", "count": 1, "role": "the defect's own and the one with the most spin in HSE06", "place_Å": "0.00 0.00 0.00", "neighbours": "6 O at 2.06 to 2.08 Å", "spin_on_each_atom": {"HSE06": 0.528, "DD-PBE0": 0.531, "r²SCAN": 0.517, "PBEsol": 0.501}, "spin_in_its_sphere_in_HSE06": {"s": -0.039, "p": -0.042, "d": 0.572}, "isotropic_a_MHz": {"HSE06": -1324, "DD-PBE0": -1314, "r²SCAN": -940, "PBEsol": -472}, "axial_b_MHz": {"HSE06": -21.4, "DD-PBE0": -21.5, "r²SCAN": -19.5, "PBEsol": -18.6}, "principal_values_in_HSE06_MHz": [-1366, -1302, -1302], "axis_of_b_in_HSE06": "0.71 -0.71 0.00"}, {"nucleus": "¹⁷O", "count": 2, "place_Å": "-1.46 -1.46 0.00", "from_the_nearest_atom_with_the_most_spin_Å": 2.06, "neighbours": "2 Ge at 1.84 Å and 1 Hg at 2.06 Å", "spin_on_each_atom": {"HSE06": 0.187, "DD-PBE0": 0.186, "r²SCAN": 0.181, "PBEsol": 0.174}, "spin_in_its_sphere_in_HSE06": {"s": 0.012, "p": 0.168}, "isotropic_a_MHz": {"HSE06": -47.3, "DD-PBE0": -47.3, "r²SCAN": -50.1, "PBEsol": -42.5}, "core's_part_of_a_in_HSE06_MHz": 13.4, "axial_b_MHz": {"HSE06": -16.7, "DD-PBE0": -16.7, "r²SCAN": -15.9, "PBEsol": -14.6}, "principal_values_in_HSE06_MHz": [-80.6, -31.0, -30.4], "axis_of_b_in_HSE06": "0.71 0.71 0.00", "quadrupole_coupling_eQVzz/h_MHz": {"HSE06": 9.23, "DD-PBE0": 9.21, "r²SCAN": 8.98, "PBEsol": 8.9}, "η_in_HSE06": 0.27}, {"nucleus": "¹⁷O", "count": 4, "place_Å": "0.91 -0.91 1.64", "from_the_nearest_atom_with_the_most_spin_Å": 2.08, "neighbours": "2 Ge at 1.84 to 1.87 Å and 1 Hg at 2.08 Å", "spin_on_each_atom": {"HSE06": 0.229, "DD-PBE0": 0.229, "r²SCAN": 0.22, "PBEsol": 0.209}, "spin_in_its_sphere_in_HSE06": {"s": 0.009, "p": 0.205}, "isotropic_a_MHz": {"HSE06": -31.9, "DD-PBE0": -31.9, "r²SCAN": -35.5, "PBEsol": -24.3}, "core's_part_of_a_in_HSE06_MHz": 16.8, "axial_b_MHz": {"HSE06": -20.3, "DD-PBE0": -20.3, "r²SCAN": -19.4, "PBEsol": -17.7}, "principal_values_in_HSE06_MHz": [-72.6, -11.8, -11.4], "axis_of_b_in_HSE06": "0.38 -0.38 0.84", "quadrupole_coupling_eQVzz/h_MHz": {"HSE06": 9.46, "DD-PBE0": 9.44, "r²SCAN": 9.15, "PBEsol": 9.05}, "η_in_HSE06": 0.17}, {"nucleus": "¹⁷O", "count": 2, "place_Å": "-3.09 -3.09 0.00", "from_the_nearest_atom_with_the_most_spin_Å": 4.37, "neighbours": "3 Ge at 1.87 to 1.89 Å", "spin_on_each_atom": {"HSE06": 0.027, "DD-PBE0": 0.027, "r²SCAN": 0.03, "PBEsol": 0.032}, "spin_in_its_sphere_in_HSE06": {"s": 0.002, "p": 0.024}, "isotropic_a_MHz": {"HSE06": -6.3, "DD-PBE0": -6.29, "r²SCAN": -8.08, "PBEsol": -7.77}, "core's_part_of_a_in_HSE06_MHz": 1.95, "axial_b_MHz": {"HSE06": -2.55, "DD-PBE0": -2.54, "r²SCAN": -2.74, "PBEsol": -2.78}, "principal_values_in_HSE06_MHz": [-11.4, -3.77, -3.73], "axis_of_b_in_HSE06": "0.71 0.71 0.00", "quadrupole_coupling_eQVzz/h_MHz": {"HSE06": 8.0, "DD-PBE0": 7.98, "r²SCAN": 7.84, "PBEsol": 7.83}, "η_in_HSE06": 0.09}, {"nucleus": "⁷³Ge", "count": 2, "place_Å": "0.00 0.00 2.95", "from_the_nearest_atom_with_the_most_spin_Å": 2.95, "neighbours": "6 O at 1.84 to 1.93 Å", "spin_on_each_atom": {"HSE06": -0.003, "DD-PBE0": -0.003, "r²SCAN": -0.003, "PBEsol": -0.001}, "spin_in_its_sphere_in_HSE06": {"s": -0.004, "p": -0.003, "d": 0.001}, "isotropic_a_MHz": {"HSE06": 6.27, "DD-PBE0": 6.24, "r²SCAN": 5.77, "PBEsol": 4.45}, "axial_b_MHz": {"HSE06": -0.05, "DD-PBE0": -0.06, "r²SCAN": -0.06, "PBEsol": -0.1}, "principal_values_in_HSE06_MHz": [6.32, 6.32, 6.16], "axis_of_b_in_HSE06": "0.71 -0.71 0.00", "quadrupole_coupling_eQVzz/h_MHz": {"HSE06": -28.0, "DD-PBE0": -28.0, "r²SCAN": -26.4, "PBEsol": -25.7}, "η_in_HSE06": 0.3}, {"nucleus": "¹⁷O", "count": 8, "place_Å": "-3.09 1.38 2.89", "from_the_nearest_atom_with_the_most_spin_Å": 4.45, "neighbours": "3 Ge at 1.87 to 1.91 Å", "spin_on_each_atom": {"HSE06": 0.012, "DD-PBE0": 0.012, "r²SCAN": 0.015, "PBEsol": 0.018}, "spin_in_its_sphere_in_HSE06": {"p": 0.011}, "isotropic_a_MHz": {"HSE06": -1.15, "DD-PBE0": -1.14, "r²SCAN": -1.6, "PBEsol": -1.15}, "core's_part_of_a_in_HSE06_MHz": 0.9, "axial_b_MHz": {"HSE06": -1.22, "DD-PBE0": -1.21, "r²SCAN": -1.48, "PBEsol": -1.63}, "principal_values_in_HSE06_MHz": [-3.6, 0.12, 0.03], "axis_of_b_in_HSE06": "0.82 -0.30 -0.48", "quadrupole_coupling_eQVzz/h_MHz": {"HSE06": 8.0, "DD-PBE0": 7.99, "r²SCAN": 7.77, "PBEsol": 7.68}, "η_in_HSE06": 0.11}, {"nucleus": "⁷³Ge", "count": 4, "place_Å": "2.23 -2.23 1.45", "from_the_nearest_atom_with_the_most_spin_Å": 3.47, "neighbours": "6 O at 1.87 to 1.89 Å", "spin_on_each_atom": {"HSE06": -0.001, "DD-PBE0": -0.001, "r²SCAN": -0.001, "PBEsol": 0.001}, "spin_in_its_sphere_in_HSE06": {"s": -0.001, "p": -0.001, "d": 0.001}, "isotropic_a_MHz": {"HSE06": 1.85, "DD-PBE0": 1.84, "r²SCAN": 1.45, "PBEsol": 0.66}, "axial_b_MHz": {"HSE06": -0.09, "DD-PBE0": -0.09, "r²SCAN": -0.07, "PBEsol": -0.1}, "principal_values_in_HSE06_MHz": [1.96, 1.91, 1.68], "axis_of_b_in_HSE06": "-0.70 0.70 0.11", "quadrupole_coupling_eQVzz/h_MHz": {"HSE06": 13.9, "DD-PBE0": 14.0, "r²SCAN": 12.8, "PBEsol": 12.4}, "η_in_HSE06": 0.06}, {"nucleus": "⁷³Ge", "count": 4, "place_Å": "-2.24 -2.24 1.46", "from_the_nearest_atom_with_the_most_spin_Å": 3.49, "neighbours": "6 O at 1.84 to 1.91 Å", "spin_on_each_atom": {"HSE06": 0.001, "DD-PBE0": 0.001, "r²SCAN": 0.001, "PBEsol": 0.002}, "spin_in_its_sphere_in_HSE06": {"s": -0.001, "d": 0.002}, "isotropic_a_MHz": {"HSE06": 1.29, "DD-PBE0": 1.28, "r²SCAN": 0.49, "PBEsol": -0.88}, "axial_b_MHz": {"HSE06": -0.18, "DD-PBE0": -0.18, "r²SCAN": -0.17, "PBEsol": -0.19}, "principal_values_in_HSE06_MHz": [1.48, 1.46, 0.94], "axis_of_b_in_HSE06": "-0.44 -0.44 0.79", "quadrupole_coupling_eQVzz/h_MHz": {"HSE06": 25.8, "DD-PBE0": 25.8, "r²SCAN": 24.5, "PBEsol": 24.0}, "η_in_HSE06": 0.39}], "agreement_between_methods": {"about": "Each is against HSE06. The overlap is 1 − Σ|s − s′|/Σ(|s| + |s′|) over all atoms, and is 1 where their spins are the same. The counts and the mean are over the shells above that have a principal value of 5 MHz or more in HSE06, and the mean is of the changes' sizes, in the principal value whose axis lies nearest to that of HSE06's largest. DD-PBE0 has nearly HSE06's share of exact exchange in this host, so their agreement is little test.", "DD-PBE0": {"overlap_of_the_atoms'_spins": 1.0, "shells_with_the_same_sign_of_a": "5 of 5", "same_strongest_shell": true, "mean_change_in_the_largest_principal_value_percent": 0}, "r²SCAN": {"overlap_of_the_atoms'_spins": 0.97, "shells_with_the_same_sign_of_a": "5 of 5", "same_strongest_shell": true, "mean_change_in_the_largest_principal_value_percent": 12}, "PBEsol": {"overlap_of_the_atoms'_spins": 0.94, "shells_with_the_same_sign_of_a": "5 of 5", "same_strongest_shell": true, "mean_change_in_the_largest_principal_value_percent": 27}}, "host_crystal": {"space_group": "P4_2/mnm", "primitive_cell_Å": ["0.0000 0.0000 2.8701", "4.4116 0.0000 0.0000", "0.0000 4.4116 0.0000"], "supercell_matrix": [[3, 0, 2], [-3, 2, 0], [-3, 0, 2]], "nearest_image_Å": 12.3}, "run_times": ["a rough start in PBEsol or PBEsol+U, an HSE06 relaxation, and the couplings in HSE06 and then in the three other methods, in VASP (144 atoms): 8,438 s on 16 vCPUs (AMD EPYC)."]}